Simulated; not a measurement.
{"formula": "MnO2", "space_group": "I4/m", "property": "band gap", "method": {"name": "HSE06, without phonons or spin–orbit coupling", "program": "dft", "known_error": "In our tests on 44 magnetic insulators of 3d metals, HSE06 missed the measured gap, mostly an edge of absorption, by 0.7 eV on average, and was usually too wide."}, "notes": ["Excitations within a partly filled d shell can absorb light far below this gap.", "Coordinates of k are in the reciprocal axes of the conventional cell.", "The remaining notes are on the crystal's structure and ground state.", "r²SCAN+U can choose the wrong magnetic order, or give one to a crystal that really has none."], "caution": "The crystal's structure or ground state is in some doubt; see the notes after the results.", "structure": {"cell": {"a": 9.717, "c": 2.863}, "sites": [["Mn", "8h", 0.1513, 0.3323, 0], ["O", "8h", 0.0426, 0.6624, 0], ["O", "8h", 0.2966, 0.6555, 0]], "relaxed_in": "r²SCAN+U (U = 1.7 eV on Mn)", "starting_structure": "a calculated one from the Materials Project"}, "values": {"band_gap_eV": 3.03, "gap_type": "indirect", "valence_top_at": "zone-boundary point k = (1, 0, 0)", "conduction_bottom_at": "zone-boundary point k = (0.5, 0.5, 0)", "least_direct_gap_eV": 3.1, "least_direct_gap_at": "zone-boundary point k = (0.5, 0.5, 0)", "sizes_of_the_largest_moments_within_atomic_spheres_μB": {"Mn": 2.61}}, "measured": ["Measured: band gap 1.3 eV (α).", "Measured on MnO2 (P42/mnm): band gap 0.26 eV (powder).", "Measured on MnO2 (pyrolusite, P42/mnm): band gap 0.25 eV.", "Measured on MnO2 (P42/mnm): ordered moment 2.34 μB (for Mn).", "Measured on MnO2 (rutile, P42/mnm): ordered moment 2.34 μB (for Mn, neutron scattering)."], "ground_state": {"method": "r²SCAN+U", "program": "dft", "energy_above_hull_meV_per_atom": 8, "band_gap_eV": 1.87, "magnetic_order": "antiferromagnetic"}, "notes_on_the_results": {"notes": ["The remaining notes are on the crystal's structure and ground state.", "The crystal lies 8 meV per atom above another structure of this formula, a measured one (COD 1514234) in space group P4_2/mnm."]}, "run_times": {"this_property": ["HSE06 single point with band energies (12 atoms, 81 k-points, bands at 6 k-points, spin-polarised): 32 s on 16 vCPUs (AMD EPYC)."]}}